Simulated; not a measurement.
{"formula": "MoTe2", "space_group": "R3m", "property": "point defect", "of": {"defect": "Nb on Mo's site"}, "method": {"name": "r²SCAN+rVV10 supercell at one k-point, searched from several starting structures in PBEsol, corrected for its size, and set against HSE06's band edges", "program": "VASP 6.6.1, with our DFT code for the band edges and the permittivity, and pydefect 0.10.1 for the correction", "known_error": "Twenty-four acceptors' levels were 0.26 eV from measured ones on average, and mostly too deep; formation energies were 0.5 eV off for Schottky and Frenkel pairs, nearly all in halides, and a like calculation of neutral oxygen vacancies was 0.8 eV off."}, "notes": ["Charges from +1 to −1 were calculated, in a supercell of 48 atoms whose images lie 10.8 Å apart. There, at one mean-value k-point, away from Γ, VASP relaxed seven defect structures with PBEsol, and then, with r²SCAN+rVV10, the best at each charge that the defect held. A relaxation stops, often at its first step in the second functional, once it is predicted to gain under 4 meV more in the first or 8 meV in the second, and that gain is counted. One that runs out of steps may have up to 50 meV left. The size correction (after Kumagai and Oba) uses a static permittivity of 9 to 20 by axis.", "Where Nb has a partly filled d or f shell, its levels are less sure, since r²SCAN misplaces such a shell.", "Only the nearest neighbours are listed, so longer bonds may be left out.", "The remaining notes are on the crystal's structure and ground state.", "Without spin–orbit coupling, a narrow gap in r²SCAN+rVV10 of a compound of Sb, Te, Hg or Tl can be too wide as well as too narrow."], "caution": "Some of these results are doubtful; see the notes after them.", "structure": {"cell": {"a": 3.546, "c": 21.336}, "sites": [["Mo", "3a", 0, 0, 0], ["Te", "3a", 0, 0, 0.2494], ["Te", "3a", 0, 0, 0.4174]], "relaxed_in": "r²SCAN+rVV10", "starting_structure": "a calculated one from the Alexandria database"}, "values": {"host_band_gap_eV": 1.25, "stable_charges": [0, -1], "transition_levels": [{"charges": "0/-1", "above_valence_band_eV": 0.08, "below_conduction_band_eV": 1.17, "kind": "shallow acceptor"}], "formation_energy_with_fermi_level_at_valence_band_top_eV": {"0": 0.33, "-1": 0.41}, "formation_energy_with_fermi_level_in_mid_gap_eV": -0.21, "growth_for_these_energies": {"favours_the_defect": "most", "chemical_potentials_from_elements_at_0_K_eV": {"Nb": -0.96, "Mo": -0.23}, "in_equilibrium_with": ["solid NbTe₂ from the Materials Project"]}}, "ground_state": {"method": "r²SCAN+rVV10", "program": "our DFT code", "energy_above_hull_meV_per_atom": 0, "magnetic_order": "none"}, "notes_on_the_results": {"notes": ["Aligned by the mean electrostatic potential, HSE06's valence-band top lies 0.22 eV below r²SCAN+rVV10's, and its conduction-band bottom 0.12 eV above r²SCAN+rVV10's, whose gap is 0.91 eV with the supercell's settings. These values leave out spin–orbit coupling, which narrows the ground state's gap by 0.02 eV. Unless it is said below, a deep level stays put while those edges move, so its depth changes by that edge's shift.", "The level (0/−1) is shallow: no deeper state of its hole was found by a search that began in PBEsol, and a hydrogen-like model with a calculated band mass of 1.4 free-electron masses binds it by roughly 0.078 eV.", "At a charge of −1, it has 6 Te at 2.77 Å, where Mo had 6 Te at 2.72 Å.", "With the Fermi level at the valence-band top, the formation energy is 0.69 eV at a charge of +1. By these runs that charge is never stable, and in a larger cell the defect may not keep it.", "With the Fermi level less than 0.83 eV below the conduction-band bottom its energy is below zero, so it would form until it had pushed the Fermi level back."]}, "run_times": {"this_property": ["Our DFT code, r²SCAN single point, 2 runs (3 atoms): 6 s (196 k-points) and 7 s (578 k-points) on 4 vCPUs (AMD EPYC).", "Our DFT code, r²SCAN single point with band energies, 3 runs (3 atoms): from 7 s (196 k-points, bands at 95 k-points) to 7 s (256 k-points, bands at 4 k-points) on 4 vCPUs (AMD EPYC), summing to 21 s.", "Our DFT code, HSE06 single point with band energies (3 atoms, 256 k-points, bands at 4 k-points): 49 s on 16 vCPUs (AMD EPYC).", "Our DFT code, r²SCAN DFPT Γ-point phonons, permittivity and Born charges with their ground state (3 atoms, 338 k-points, further k-points of its own for the field's response): 42 s on 4 vCPUs (AMD EPYC).", "pydefect, finite-size charge corrections, 7 runs: 2 to 3 s each on 4 vCPUs (AMD EPYC), summing to 18 s.", "Its runs, timed or not, include those on the perfect crystal, and any on an element, but not those behind its hull of competing phases."]}}